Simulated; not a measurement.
{"formula": "Ca3Sc2TaN6", "space_group": "C2/m", "property": "magnetic ground state among collinear orders", "method": {"name": "r²SCAN", "program": "dft", "known_error": "On metals with no moment on V to Ni or in an f shell in our tests, it told rightly whether a magnet has a net moment or is an antiferromagnet in 4 of 7, gave moments to 7 of 18 that have no magnetic order, and made weak magnets' moments several times too large. Its competing phases and elements may have used any of our builds. Put on one zero, their energies agreed within 0.13 meV per atom in nine of ten, but about one magnetic run in fifty ended in another state."}, "notes": ["The values leave out spin–orbit coupling."], "structure": {"cell": {"a": 5.628, "b": 9.75, "c": 5.84, "beta": 108.78}, "sites": [["Ca", "2a", 0, 0, 0], ["Ca", "4g", 0, 0.3321, 0], ["Sc", "4h", 0, 0.1664, 0.5], ["Ta", "2d", 0, 0.5, 0.5], ["N", "4i", 0.254, 0, 0.7126], ["N", "8j", 0.2297, 0.3414, 0.7133]], "relaxed_in": "r²SCAN", "starting_structure": "a calculated one from the Alexandria database"}, "values": {"magnetic_order": "none", "kind_of_order_is_decided_in_this_method": true, "net_moment_μB_per_formula_unit": 0.0}, "ground_state": {"method": "r²SCAN", "program": "dft", "energy_above_hull_meV_per_atom": 70}, "notes_on_the_results": {"notes": ["No lower state came from starting with parallel spins.", "The ground state's Fermi level lies about 0.6 eV below a gap of about 1.1 eV, with 1 hole between them for every 12 atoms."]}}